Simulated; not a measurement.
{"formula": "C16H10FNOS", "space_group": "P-1", "property": "spin–orbit splittings at the band edges", "method": {"name": "r²SCAN with spin–orbit coupling", "program": "dft", "known_error": "In our tests on 11 semiconductors with no atom heavier than tellurium, r²SCAN's split-off energies were typically 5% under the measured ones (in Carrier and Wei, arXiv:cond-mat/0403409), while its gaps are usually too narrow, and its spin splittings have had only one test against measurement (Sakano et al., arXiv:1205.3005)."}, "notes": ["The bands, and so the gap, were made self-consistent with spin–orbit coupling, with no atom moved.", "The crystal has an inversion, which with time reversal keeps every level twofold, so no band's spins are split.", "Coordinates of k are in the reciprocal axes of the conventional cell.", "The remaining notes are on the crystal's structure and ground state.", "In a crystal of molecules, the gap in r²SCAN+rVV10 was typically 35 to 45% narrower than by G₀W₀ in our tests."], "values": {"r²SCAN_gap_without_the_coupling_eV": 2.5, "r²SCAN_gap_with_the_coupling_eV": 2.5, "valence_top_at": "zone-boundary point k = (0, 0, 0.5)", "conduction_bottom_at": "near k = (0.08, 0.5, −0.25)", "valence_spin_splitting_meV": 0, "valence_spin_splitting_coefficient_α_eV_Å": 0, "conduction_spin_splitting_meV": 0, "conduction_spin_splitting_coefficient_α_eV_Å": 0}, "structure": {"cell": {"a": 8.699, "b": 8.951, "c": 9.411, "alpha": 86.97, "beta": 75.43, "gamma": 66.29}, "sites": [["C", "2i", 0.033, 0.0985, 0.3017], ["C", "2i", 0.047, 0.1681, 0.4249], ["C", "2i", 0.0978, 0.6784, 0.5063], ["C", "2i", 0.1038, 0.6107, 0.3676], ["C", "2i", 0.1625, 0.9532, 0.2339], ["C", "2i", 0.1947, 0.0897, 0.4785], ["C", "2i", 0.2113, 0.5331, 0.0406], ["C", "2i", 0.2137, 0.481, 0.9035], ["C", "2i", 0.2458, 0.4824, 0.2937], ["C", "2i", 0.2565, 0.3166, 0.879], ["C", "2i", 0.2546, 0.4214, 0.1488], ["C", "2i", 0.2985, 0.2022, 0.983], ["C", "2i", 0.2994, 0.2558, 0.1181], ["C", "2i", 0.3086, 0.8753, 0.2882], ["C", "2i", 0.3251, 0.9444, 0.4097], ["C", "2i", 0.427, 0.7365, 0.7665], ["H", "2i", -0.0045, 0.662, 0.3181], ["H", "2i", 0.0814, 0.8411, 0.7394], ["H", "2i", 0.1509, 0.9023, 0.1372], ["H", "2i", 0.2092, 0.1401, 0.5737], ["H", "2i", 0.1791, 0.6611, 0.0624], ["H", "2i", 0.1846, 0.5641, 0.8166], ["H", "2i", 0.3282, 0.0753, 0.958], ["H", "2i", 0.3319, 0.1685, 0.2012], ["H", "2i", 0.4091, 0.7605, 0.2363], ["H", "2i", 0.4393, 0.8843, 0.4513], ["O", "2i", 0.2191, 0.6068, 0.5651], ["N", "2i", 0.3087, 0.8316, 0.849], ["S", "2i", 0.4244, 0.3958, 0.3745], ["F", "2i", 0.2603, 0.2642, 0.7456]], "relaxed_in": "r²SCAN+rVV10", "starting_structure": "a measured one from the Crystallography Open Database"}, "ground_state": {"method": "r²SCAN+rVV10", "program": "dft", "energy_above_hull_meV_per_atom": 300, "magnetic_order": "none"}, "notes_on_the_results": {"notes": ["Without the coupling, neither edge is a threefold level that lies clear of the other bands, so no split-off energy is given.", "The remaining notes are on the crystal's structure and ground state.", "Its volume ends 9% smaller than in the measured structure from which it began. The calculation leaves out thermal and zero-point expansion."]}, "run_times": {"this_property": ["r²SCAN single point, 2 runs (60 atoms): 7 s (18 k-points) and 21 s (75 k-points) on 16 vCPUs (AMD EPYC).", "r²SCAN single point with band energies, 3 runs (60 atoms, 18 k-points): from 9 s (bands at 15 k-points) to 19 s (bands at 45 k-points) on 16 vCPUs (AMD EPYC), summing to 47 s.", "r²SCAN+SOC single point with band energies (60 atoms, 18 k-points, with a search for the band edges over many further k-points): 20 s on 16 vCPUs (AMD EPYC).", "Together these used 25 vCPU-minutes."]}}